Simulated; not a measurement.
{"formula": "Hf2N2S", "space_group": "P-3m1", "property": "point defect", "of": {"defect": "interstitial H"}, "method": {"name": "HSE06 supercell at one k-point, with the atoms held where r²SCAN left them after a search in PBEsol, and corrected for its size", "program": "VASP 6.6.1, with our DFT code for the band gap and the permittivities, and pydefect 0.10.1 for the correction", "known_error": "Hydrogen's levels were 0.09 eV from measured ones on average in eight semiconductors."}, "notes": ["Charges from +1 to −1 were calculated, in a supercell of 60 atoms whose images lie 9.6 Å apart. There, at one mean-value k-point, away from Γ, VASP relaxed eleven defect structures with PBEsol, and then, with r²SCAN, the best at each charge that the defect held. A relaxation stops, often at its first step in the second functional, once it is predicted to gain under 4 meV more in the first or 8 meV in the second, and that gain is counted. One that runs out of steps may have up to 50 meV left. The size correction (after Kumagai and Oba) uses a static permittivity of 21 to 25 by axis.", "Only its likeliest places were calculated, so a lower one may have been missed. Only the nearest neighbours are listed, so longer bonds may be left out.", "The remaining notes are on the crystal's structure and ground state.", "A real form can lie above another if it is made at high pressure or temperature. DFT can also misrank two forms, as r²SCAN puts rutile above anatase, and hcp Co above bcc.", "The gap in r²SCAN is typically 20 to 30% too narrow, by our tests."], "caution": "The crystal's structure or ground state is in some doubt; see the notes after the results.", "structure": {"cell": {"a": 3.579, "c": 6.418}, "sites": [["Hf", "2d", "1/3", "2/3", 0.2966], ["N", "2d", "1/3", "2/3", 0.6342], ["S", "1a", 0, 0, 0]], "relaxed_in": "r²SCAN", "starting_structure": "a calculated one from the Materials Project"}, "values": {"host_band_gap_eV": 1.76, "stable_charges": [1, -1], "transition_levels": [{"charges": "+1/-1", "above_valence_band_eV": 1.29, "below_conduction_band_eV": 0.48}]}, "ground_state": {"method": "r²SCAN", "program": "our DFT code", "energy_above_hull_meV_per_atom": 15, "magnetic_order": "none"}, "notes_on_the_results": {"notes": ["VASP then ran HSE06 on two of the defect's structures and on the perfect cell, with the atoms held. Those are the states that were stable in r²SCAN or might become so, and the hybrid hasn't tested any other charge. The valence-band top is the perfect cell's highest level, moved by r²SCAN's step from its k-point to the true top, and the gap of 1.8 eV is HSE06's by our DFT code. These values leave out spin–orbit coupling, which hardly changes the ground state's gap.", "As the Fermi level rises through the gap, the defect's charge goes from +1 to −1. (+1/−1) lies 1.29 eV above the valence-band top and 0.48 eV below the conduction-band bottom. It takes more than one electron at once (negative U), and there the charge 0 lies 0.46 eV higher by a hydrogen-like estimate.", "Counting from the valence-band top, the study from r²SCAN's energies, in the same gap, has (+1/−1) at 1.20 eV.", "At a charge of +1, it has 1 N at 1.06 Å. At a charge of −1, it has 3 Hf at 2.03 Å and 3 N at 2.23 Å.", "The remaining notes are on the crystal's structure and ground state.", "The crystal lies 15 meV per atom above another structure of this formula, one built by analogy with a form of Zr₂N₂S, in space group P6_3/mmc."]}, "run_times": {"this_property": ["Our DFT code, r²SCAN single point (5 atoms, 196 k-points): 5 s on 4 vCPUs (AMD EPYC).", "Our DFT code, HSE06 single point (5 atoms, 243 k-points): 13 s on 16 vCPUs (AMD EPYC).", "Our DFT code, r²SCAN single point with band energies (5 atoms, 320 k-points, bands at 4 k-points): 5 s on 4 vCPUs (AMD EPYC).", "Our DFT code, r²SCAN DFPT Γ-point phonons, permittivity and Born charges with their ground state (5 atoms, 243 k-points, further k-points of its own for the field's response): 32 s on 4 vCPUs (AMD EPYC).", "pydefect, finite-size charge corrections, 13 runs: 2 to 3 s each on 4 vCPUs (AMD EPYC), summing to 27 s.", "Its runs, timed or not, include those on the perfect crystal, and the semilocal search for the defect's structures."]}}